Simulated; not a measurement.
{"formula": "SrZn3In9", "space_group": "C2/m", "property": "orbital make-up of the electronic states", "method": {"name": "r²SCAN, with Löwdin's projections of the states", "program": "our DFT code", "known_error": "In our tests on 61 crystals, our DFT code and VASP agreed within 0.05 eV on a centre and 1 point on a share nine times in ten, but another choice of orbitals often changes a share by 10 to 60% of itself, and typically moves a centre by 0.1 eV, or by 0.3 for an early metal's d and 0.7 for a metal's p."}, "notes": ["Our DFT code projects the states on free atoms' orbitals, made orthogonal by Löwdin's method, and our own script averages over energy, so counts and shares are approximate.", "A shell's centre is the mean energy of the middle 80% of its filled states, over all its element's atoms, and its marks are the means around their 10% and 90% points. Its count includes its share of the bonds, so a formally empty shell has one too.", "In our tests against measurement (in arXiv:1505.05245 and arXiv:2007.11150), r²SCAN put the d states of Zn and Cd 1.6 to 3.2 eV too high.", "Energies are from the Fermi level, and states are counted down to −17 eV. A shell may have gaps between its marks, so its centre is a mean and needn't be a level. Weight in a distant band can pull a mark far out, and the centre too.", "Densities of states are of both spins, and are converged to about 5%, except beside narrow peaks and in dips. Those at the Fermi level are averaged over about 0.1 eV, so beside a steep edge they take in its tail.", "The rest of the states lies in shells that aren't named, such as most elements' outer s, or in no orbital, as between the atoms. Most metals' empty p shells aren't projected on, so their neighbours' counts and shares take in part of that weight.", "The empty d shell of Sr is projected on for the shares, and not for the counts.", "The d shell of Sr is wide enough to take in part of the neighbours' states, so its weight at the Fermi level can be too high.", "These states are calculated without spin–orbit coupling, which would split In 5p."], "structure": {"cell": {"a": 5.589, "b": 16.755, "c": 7.273, "beta": 110.87}, "sites": [["Sr", "2a", 0, 0, 0], ["Zn", "2d", 0, 0.5, 0.5], ["Zn", "4e", 0.25, 0.25, 0], ["In", "2c", 0, 0, 0.5], ["In", "8j", 0.0904, 0.3858, 0.2202], ["In", "8j", 0.1528, 0.1828, 0.3393]], "relaxed_in": "r²SCAN", "starting_structure": "a calculated one from the Alexandria database"}, "values": {"filled_shells": {"Zn 3d": {"electrons_per_atom": 10.0, "centre_eV": -7.73, "lower_mark_eV": -8.0, "upper_mark_eV": -7.5}, "In 5s": {"electrons_per_atom": 1.3, "centre_eV": -5.05, "lower_mark_eV": -8.8, "upper_mark_eV": -1.2}, "In 5p": {"electrons_per_atom": 2.1, "centre_eV": -3.44, "lower_mark_eV": -7.8, "upper_mark_eV": -0.6}}, "states_at_the_fermi_level_per_eV_per_atom": 0.38, "mean_states_per_eV_per_atom_in_ranges_from_the_fermi_level": {"−1.5 to 0 eV": 0.39, "−0.3 to 0 eV": 0.38, "0 to 0.3 eV": 0.38, "0 to 1.5 eV": 0.42}, "shares_at_the_fermi_level_percent": {"In 5p": 59, "In 5s": 20, "Sr 4d": 7, "Zn 3d": 1, "the rest": 14}, "states_at_the_fermi_level_per_eV_per_atom_of_its_element": {"Sr 4d": 0.32, "Zn 3d": 0.009, "In 5s": 0.11, "In 5p": 0.32}}, "ground_state": {"method": "r²SCAN", "program": "our DFT code", "energy_above_hull_meV_per_atom": 86, "magnetic_order": "none"}, "notes_on_the_results": {"notes": ["Within 1.5 eV of the Fermi level the density of states, per eV and atom and averaged over about 0.1 eV, is highest (0.48) at the upper end of that range. Within 1.5 eV of the Fermi level it is lowest (0.36) at −0.75 eV."]}, "run_times": {"this_property": ["Our DFT code, r²SCAN single point with density of states, 2 runs (13 atoms, 294 k-points, 1,690-point k-mesh for the density of states): 53 to 70 s each on 16 vCPUs (AMD EPYC).", "Of these, the runs added for the analysis of the shells (methods run: r²SCAN) used 19 vCPU-minutes.", "Of these, the runs added for the analysis of the Fermi level (methods run: r²SCAN) used 14 vCPU-minutes.", "A calculation may also rest on runs that weren't added for it."]}}